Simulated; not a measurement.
{"formula": "Ti2NiIr9", "space_group": "P4/mmm", "property": "optical response and colour of a metal", "method": {"name": "r²SCAN", "program": "dft", "known_error": "In our tests on 21 metals, its reflectance near 633 nm missed the measured one by 4 percentage points in the median, but by 19 to 28 in copper, TiN and AuAl₂, and in an earlier test by 38 in VN."}, "notes": ["The spectrum is that of independent particles, without local fields or spin–orbit coupling. The free electrons' damping isn't calculated, but taken as 0.1 eV. The transitions between bands are smeared by 0.1 eV, and their lifetimes, which would smooth peaks and dips, are left out.", "A reflectance is a flat surface's at normal incidence, and the colour is that of its mirror reflection in daylight. They and ε are means over polarisations. The film is free-standing and has that mean ε, and the sunlight is AM1.5G. The sphere is far smaller than the wavelength, and a value for a range is a mean over photon energy. The dip is the lowest clear local minimum from 390 to 750 nm, and its place is only rough.", "The lowest plasmon is taken as the first energy at which ε₁ rises through zero with an ε₂ under 2, or under 5 if that zero is sharp."], "caution": "The crystal's structure or ground state is in some doubt; see the notes after the results.", "values": {"unscreened_plasma_energy_of_free_electrons_eV": 4.81, "least_unscreened_plasma_energy_over_polarisations_eV": 3.8, "polarisation_of_plasmon_and_onset": "across c", "lowest_plasmon_eV": null, "interband_onset_eV": null, "reflectance_percent": {"450 nm": 65, "550 nm": 65, "633 nm": 63, "650 nm": 63}, "permittivity_at_633_nm": {"ε1": -1.7, "ε2": 34}, "dip_in_reflectance": {"wavelength_nm": 610, "reflectance_percent": 62}, "interband_ε2": {"0.5 eV": 153, "0.75 eV": 79, "1 eV": 52, "1.25 eV": 52, "1.5 eV": 42, "2 eV": 34, "3 eV": 28, "5 eV": 8.0}, "plasmonic_quality_−ε1/ε2_at_633_nm": 0.05, "colour_CIELAB": {"L*": 84, "a*": -2, "b*": -1, "C*": 2}, "sunlight_absorbed_by_an_opaque_piece_percent": 30, "daylight_through_a_10_nm_film_percent": 10, "width_of_hyperbolic_range_eV": 0.0, "absorption_of_a_small_sphere_in_water_um2_per_um3": {"400 to 700 nm": 7.9, "700 to 1350 nm": 3.1}, "mean_interband_ε2_from_800_to_2500_nm": 68}, "structure": {"cell": {"a": 3.821, "c": 11.517}, "sites": [["Ti", "2g", 0, 0, 0.3306], ["Ni", "1a", 0, 0, 0], ["Ir", "1c", 0.5, 0.5, 0], ["Ir", "2e", 0, 0.5, 0.5], ["Ir", "2h", 0.5, 0.5, 0.3326], ["Ir", "4i", 0, 0.5, 0.1639]], "relaxed_in": "r²SCAN", "starting_structure": "a calculated one from the Alexandria database"}, "ground_state": {"method": "r²SCAN", "program": "dft", "energy_above_hull_meV_per_atom": 45, "magnetic_order": "none", "kind_of_order_is_decided_in_this_method": false}, "notes_on_the_results": {"notes": ["The free electrons' plasma energy is 4.81 eV (5.2 across c and 3.8 along c). The plasmon is given for light polarised across c, where the crystal conducts best. That polarisation's ε₁ first rises through zero at 1.93 eV, but with an ε₂ of 32 that is too damped to count as a plasmon. That polarisation has no plasmon up to 24 eV.", "For light polarised across c, the ε₂ of the transitions between bands is already over 1 at 0.3 eV, the lowest energy that is looked at, so no onset is given.", "At 633 nm, by axis, ε is 0.41 + 33i across c and −6.0 + 37i along c. Depending on the polarisation, it reflects 61% across c and 66% along c, a contrast of 5 points.", "The absorption of a small sphere of it in water has no strong, clear peak between 0.5 and 5 eV, but rises to 48 μm² per μm³ by 5 eV. The sphere's plasmon needs ε₁ near −3.5 and a small ε₂.", "From 1.93 eV to 2.19 eV, ε₁ is negative for one polarisation and positive for another. But to count as hyperbolic it has to be larger in size than ε₂ in both, and no such range is 0.05 eV wide. Within that stretch it comes nearest at 2.12 eV, where ε is 1.2 + 35i across c and −1.8 + 40i along c.", "The remaining notes are on the crystal's structure and ground state.", "The magnetic order is undecided, since the lowest states are too close to rank with confidence."]}, "run_times": {"this_property": ["r²SCAN single point with independent-particle optics (12 atoms, 384 k-points, 192-point k-mesh for the optics, 214 bands, k·p interpolation between the k-points): 86 s on 4 vCPUs (AMD EPYC)."]}}